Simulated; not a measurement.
{"formula": "ErPO4", "space_group": "I4_1/amd", "property": "point defect", "of": {"defect": "F on O's site"}, "method": {"name": "DD-RSH-CAM supercell at one k-point, with the atoms held where r²SCAN left them after a search in PBEsol, and corrected for its size", "program": "VASP 6.6.1, with our DFT code for the band gap and the permittivities, and pydefect 0.10.1 for the correction", "known_error": "Seventeen donors' levels were 0.19 eV from measured ones on average, but the six deeper than 0.1 eV were 0.4 off and the worst 1.7."}, "notes": ["Charges from +1 to −1 were calculated, in a supercell of 72 atoms whose images lie 9.7 Å apart. There, at one mean-value k-point, away from Γ, VASP relaxed eleven defect structures with PBEsol, and then, with r²SCAN, the best at each charge that the defect held. A relaxation stops, often at its first step in the second functional, once it is predicted to gain under 4 meV more in the first or 8 meV in the second, and that gain is counted. One that runs out of steps may have up to 50 meV left. The size correction (after Kumagai and Oba) uses a static permittivity of 8.0 to 9.2 by axis.", "Only the nearest neighbours are listed, so longer bonds may be left out.", "In our tests on nine oxides of Zn, Cd or main-group metals, DD-RSH-CAM's gap was always wider than the measured one, by 0.7 eV on average. So this gap may be too wide, and levels may lie nearer one edge or both than is given.", "The remaining notes are on the crystal's structure and ground state.", "Er is calculated as trivalent, with its 4f electrons held in the core, so their moment and levels are left out. Its PAW file is pslibrary's, regenerated with an added f projector that was set by agreement with VASP.", "The gap in r²SCAN is usually too narrow, but the 4f levels that are left out, above all Pr's and Tb's, can really lie inside a wide gap, and make the real one narrower still."], "caution": "Some of these results are doubtful; see the notes after them.", "structure": {"origin_choice": 2, "cell": {"a": 6.835, "c": 5.971}, "sites": [["Er", "4a", 0, 0.75, 0.125], ["P", "4b", 0, 0.25, 0.375], ["O", "16h", 0, 0.0741, 0.2138]], "relaxed_in": "r²SCAN", "starting_structure": "a measured one from the Crystallography Open Database"}, "values": {"host_band_gap_eV": 10.12, "stable_charges": [1, -1], "transition_levels": [{"charges": "+1/-1", "above_valence_band_eV": 6.33, "below_conduction_band_eV": 3.78}]}, "ground_state": {"method": "r²SCAN", "program": "our DFT code", "energy_above_hull_meV_per_atom": 0, "magnetic_order_without_4f_moments": "none"}, "notes_on_the_results": {"notes": ["VASP then ran DD-RSH-CAM on three of the defect's structures and on the perfect cell, with the atoms held. Those are the states that were stable in r²SCAN or might become so, and the hybrid hasn't tested any other charge. The valence-band top is the perfect cell's highest level, moved by r²SCAN's step from its k-point to the true top, and the gap of 10.1 eV is DD-RSH-CAM's by our DFT code. The 4f electrons of Er are held in the core, so any band edge, level or trapping that they would bring is left out. DD-RSH-CAM's share of exact exchange falls from 100% at short range to 32% at long range, which is the inverse of the crystal's electronic permittivity, and is half way between at 0.3 Å.", "As the Fermi level rises through the gap, the defect's charge goes from +1 to −1. (+1/−1) lies 6.33 eV above the valence-band top and 3.78 eV below the conduction-band bottom. It takes more than one electron at once (negative U), and there the charge 0 lies 0.43 eV higher.", "Counting from the valence-band top, the study from r²SCAN's energies, in HSE06's gap of 8.1 eV, has (+1/−1) at 4.73 eV. That puts (+1/−1) 3.35 eV below HSE06's conduction-band bottom.", "At a charge of +1, it has 1 P at 1.64 Å and 2 Er at 2.47 to 2.52 Å, where O had 1 P at 1.54 Å and 2 Er at 2.28 to 2.35 Å. At a charge of −1, it has 2 Er at 2.12 to 2.18 Å and 1 O at 2.54 Å, where O had 1 P at 1.54 Å and 2 Er at 2.28 to 2.35 Å (of which 1 P is now 2.98 Å away), and lies 0.3 Å off the site, and one P atom has moved 1.2 Å away from the defect's site.", "At a charge of +1, DD-RSH-CAM leaves a force of 1.1 eV/Å, net of any in the perfect cell, on an atom, so that state might gain up to some tenths of an eV by relaxing.", "The remaining notes are on the crystal's structure and ground state.", "Learned potentials relaxed some other structures of this formula and put them higher, and DFT didn't calculate them, so one may still be lower."]}, "run_times": {"this_property": ["Our DFT code, r²SCAN DFPT permittivity and Born charges with their ground state (12 atoms, 4×4×4 k-mesh): 77 s on 4 vCPUs (Intel Xeon).", "Our DFT code, RPA@r²SCAN dielectric matrix at one q-point with its ground state (12 atoms, 4 k-points, 1,252 empty bands, 150 eV screening cutoff): 31 s on 16 vCPUs (Intel Xeon).", "Our DFT code, DD-RSH-CAM single point (12 atoms, 32 k-points): 11 s on 16 vCPUs (AMD EPYC).", "Our DFT code, DD-RSH-CAM's screened stand-in single point with band energies (12 atoms, 32 k-points, bands at 1 k-point): 20 s on 16 vCPUs (AMD EPYC).", "Our DFT code, r²SCAN single point (12 atoms, 4×4×4 k-mesh): 5 s on 4 vCPUs (Intel Xeon 6975P-C).", "Our DFT code, HSE06 single point with band energies (12 atoms, 32 k-points, bands at 1 k-point): 18 s on 16 vCPUs (AMD EPYC).", "Our DFT code, r²SCAN single point with band energies (12 atoms, 5×5×5 k-mesh, bands at 4 k-points): 6 s on 4 vCPUs (AMD EPYC).", "Our DFT code, r²SCAN DFPT Γ-point phonons, permittivity and Born charges with their ground state (12 atoms, 4×4×4 k-mesh): 47 s on 16 vCPUs (AMD EPYC).", "pydefect, finite-size charge corrections, 12 runs: 2 to 3 s each on 4 vCPUs (AMD EPYC), summing to 27 s.", "Its runs, timed or not, include those on the perfect crystal, and the semilocal search for the defect's structures."]}}